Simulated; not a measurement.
{"formula": "LiSr2AlSi2", "space_group": "Ibam", "property": "Bader charges", "method": {"name": "r²SCAN, with Bader's analysis of the density", "program": "our DFT code", "known_error": "In our tests on over 100 crystals, our DFT code's and VASP's mean charges of an element differed by 0.01 e in the median, and by about 0.3 e at most, in perchlorates, where our DFT code's match a calculation with all the electrons."}, "notes": ["A Bader charge is not an oxidation state: in a salt it's usually smaller, and in an alloy it also counts how the atoms share the space.", "Our own script averages the atoms' charges, and gives any maximum of the density on a bond between two like atoms of a non-metal or metalloid to those atoms.", "Electrons between the atoms, as in an electride, count as an atom's unless the density has a maximum there."], "caution": "The crystal's structure or ground state is in some doubt; see the notes after the results.", "structure": {"cell": {"a": 6.309, "b": 14.424, "c": 6.295}, "sites": [["Li", "4a", 0, 0, 0.25], ["Sr", "8j", 0.2385, 0.163, 0], ["Al", "4b", 0.5, 0, 0.25], ["Si", "8j", 0.2309, 0.3981, 0]], "relaxed_in": "r²SCAN", "starting_structure": "a calculated one from the Alexandria database"}, "values": {"mean_charges_e": {"Li": 0.84, "Sr": 1.32, "Al": 1.51, "Si": -2.5}, "mean_basin_volumes_Å3": {"Li": 3.7, "Sr": 21.4, "Al": 10.1, "Si": 43.3}}, "ground_state": {"method": "r²SCAN", "program": "our DFT code", "energy_above_hull_meV_per_atom": 0, "magnetic_order": "none"}, "notes_on_the_results": {"notes": ["The remaining notes are on the crystal's structure and ground state.", "The ground state's bands, in r²SCAN, touch or overlap only slightly, and that functional can close a real gap."]}, "run_times": {"this_property": ["Our DFT code, r²SCAN single point with Bader charges (12 atoms, 320 k-points): 12 s on 16 vCPUs (Intel Xeon)."]}}